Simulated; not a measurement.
{"formula": "ScMgHfZr3", "space_group": "P2_1/m", "property": "magnetic ground state among collinear orders", "method": {"name": "r²SCAN", "program": "dft", "known_error": "On metals with no moment on V to Ni or in an f shell in our tests, it told rightly whether a magnet has a net moment or is an antiferromagnet in 4 of 7, gave moments to 7 of 18 that have no magnetic order, and made weak magnets' moments several times too large. Its competing phases and elements may have used any of our builds. Put on one zero, their energies agreed within 0.13 meV per atom in nine of ten, but about one magnetic run in fifty ended in another state."}, "notes": ["The moments are spins alone, and a site's is that within a sphere whose radius is about 0.4 of its atom's shortest bond.", "A label such as Zr1 counts that element's sites, in the structure's order.", "The values with spin–orbit coupling rest on a further run, with no atom moved and the spins started along c. All the others leave it out.", "r²SCAN can give a metal moments that are too large, or that the real one lacks, and can choose the wrong order."], "caution": "Some of these results are doubtful; see the notes after them.", "structure": {"cell": {"a": 7.522, "b": 4.432, "c": 8.859, "beta": 107.05}, "sites": [["Sc", "2e", -0.0009, 0.25, 0.1282], ["Mg", "2e", 1.0003, 0.25, 0.6158], ["Hf", "2e", 0.6367, 0.25, 0.2847], ["Zr", "2e", 0.3416, 0.25, 0.9524], ["Zr", "2e", 0.3491, 0.25, 0.4689], ["Zr", "2e", 0.6642, 0.25, 0.792]], "relaxed_in": "r²SCAN", "starting_structure": "a calculated one from the Alexandria database"}, "values": {"magnetic_order": "antiferromagnetic", "kind_of_order_is_decided_in_this_method": true, "net_moment_μB_per_formula_unit": 0.0, "site_moments_μB": {"Sc": [0.52, -0.52], "Hf": [0.04, -0.04], "Zr1": [0.07, -0.07], "Zr2": [0.15, -0.15], "Zr3": [0.1, -0.1]}, "with_spin_orbit": {"sizes_of_spin_moments_μB": {"Sc": 0.51, "Zr": 0.1}}, "without_it_on_the_same_k_points": {"sizes_of_spin_moments_μB": {"Sc": 0.52, "Zr": 0.11}}, "list_of_orders": [{"order": "the ground state's order (spins opposed in none of the Sc–Sc pairs at 3.18 Å and all at 6.92 Å)", "energy_meV_per_magnetic_atom": -6.4}, {"order": "parallel spins", "energy_meV_per_magnetic_atom": 0}, {"order": "spins opposed in none of the Sc–Sc pairs at 3.18 Å, all of the Zr3–Zr3 pairs at 5.50 Å and all of the Sc–Sc pairs at 6.92 Å", "energy_meV_per_magnetic_atom": 1.7}]}, "ground_state": {"method": "r²SCAN", "program": "dft", "energy_above_hull_meV_per_atom": 97}, "notes_on_the_results": {"notes": ["By their coarse meshes of k-points, the list's energies can be several meV off.", "Spins are parallel out to 4.43 Å, and opposed in all of the Sc–Sc pairs at 6.95 Å and in none at 7.03 Å. The spins form (1 0 −1) layers 1.7 to 4.8 Å apart, two up and two down.", "This is the lowest state found from 11 collinear starts. The list's distances and energies, per Sc, are from rougher runs with fewer k-points, on the structure relaxed from parallel spins. With the two compared states relaxed and with the full k-points, this state lies 6.3 meV per Sc below parallel spins. The list leaves out further states, from +6.7 up."]}}